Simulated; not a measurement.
{"title": "The residual resistivity of Al3Zr (D023) with Zr on sites of Al, 2.9 for each 100 of all its sites, which is 4% of its Al sites", "composition, at.%": {"Zr": 27.9, "Al": 72.1}, "the perfect crystal": "Al3Zr (D023), I4/mmm (139)", "series": ["The residual resistivity of Al3Zr (D023) with Zr on sites of Al", "The residual resistivity of Al3Zr (D023) with defects, about 3 for each 100 of all the crystal's sites", "The residual resistivity of aluminides with the other element on sites of Al, about 3 for each 100 of all the crystal's sites"], "method": "The Kubo–Greenwood formula, summed by our own script on the levels and velocities of plane-wave PAW DFT in VASP 6.6.1, in r²SCAN, PBEsol and LDA, all on structures that PBEsol relaxed at 400 eV on 2×2×2 k-points. Each method has one self-consistent run on each cell, on 8 other inequivalent k-points, at 400 eV, with a Gaussian smearing of 0.1 eV and the PBE PAW datasets Al and Zr_sv. The runs have no spin, and no moments were tried. A periodic cell conducts perfectly by itself, so each one's conductivity, as a mean over directions, was summed with an added scattering rate η of 0.1 to 0.5 eV (a Lorentzian's half width), and fitted to 1/(ρ + aη) + cη. The result is the cells' mean ρ, and the extrapolation is our own. The atoms are at rest, so it leaves out phonons, as well as grain boundaries, surfaces, spin–orbit coupling and localisation beyond the cell.", "structures found by": "Three supercells of different shapes each had 52 Zr and 156 Al sites. In each, 6 random Al atoms were replaced by Zr. Each cell was shaken and relaxed on the learned potential PET-MAD, and PBEsol then relaxed its atoms and its cell. The disorder is frozen in, and wasn't annealed. We didn't calculate whether the crystal would hold so much, or would hold it in this form, so a real film may instead have other defects, clusters or a second phase.", "our tests": "We compared about 680 of our results with about 3 defects for each 100 sites, in PBEsol, with the dilute limit by another method and program, which they needn't match exactly. In hosts with ample carriers, about 530 defects with no spin gave a median of 0.99 times that limit, with four fifths between 0.78 and 1.22 times, and all between 0.3 and 2.5. Another 70 weak scatterers, whose limit is under 5 µΩ·cm, gave 0.8 to 2.3 times, and 34 that were run with spin 0.2 to 1.9. In semimetals and other hosts with few carriers, 46 gave 0.1 to 3.3 times. That leaves out the cases that we call unresolved and ten whose guests lay in another place, and no larger amount was compared. The functionals share these errors, so their spread is no bound on them.", "lab check": "This method narrowly passed its lab check on crystals. r²SCAN (or PBEsol, for three with moments) was off by a factor of 1.32 on average, where our limit for passing is 1.35, against the measured residual resistivities of 21 crystals with 2 to 26% of vacancies or solutes. It gave 0.6 to 1.3 times the measured value, but 3.5 times for one nitride whose perfect crystal is unstable. It put in the right order all ten pairs that differ only in amount, and whose measured values differ by over 20%. None had interstitials or exchanged atoms, and none was of NiAl, TiN, Ru, Mo, Rh or Ir.", "results": {"r²SCAN": {"the residual resistivity, in µΩ·cm": 96.5, "the same from each cell alone, µΩ·cm": [82.4, 102, 105], "the same from η of 0.2 to 0.6 eV, µΩ·cm": 104, "the same for the perfect crystal, which should give zero, µΩ·cm": 1.9, "states at the Fermi level, per eV and atom": 0.31, "the perfect crystal's states there": 0.24}, "PBEsol": {"the residual resistivity, in µΩ·cm": 98.2, "the same from each cell alone, µΩ·cm": [84.4, 103, 107], "the same from η of 0.2 to 0.6 eV, µΩ·cm": 105, "the same for the perfect crystal, which should give zero, µΩ·cm": 2.5, "states at the Fermi level, per eV and atom": 0.34, "the perfect crystal's states there": 0.26}, "LDA": {"the residual resistivity, in µΩ·cm": 98.9, "the same from each cell alone, µΩ·cm": [84.7, 104, 108], "the same from η of 0.2 to 0.6 eV, µΩ·cm": 106, "the same for the perfect crystal, which should give zero, µΩ·cm": 2.5, "states at the Fermi level, per eV and atom": 0.34, "the perfect crystal's states there": 0.26}}, "the methods' range, as % of their mean": 2, "the resistivity over the number of defects for each 100 of all the sites, µΩ·cm": {"r²SCAN": 33, "PBEsol": 34, "LDA": 34}, "each element's rough share of the states at the Fermi level within the atoms' spheres, in r²SCAN, %": {"Zr": 82, "Al": 18}, "the relaxed cells, in PBEsol": {"density, g/cm³": 4.3, "the perfect crystal's density, g/cm³": 4.19, "swelling over the perfect crystal with as many sites, % by volume (unsure by 0.5 points or more)": 1.7, "the largest principal strain of any cell against the perfect crystal, at equal volumes, % (unsure by up to 2 points)": 0.8, "rms move of the atoms from their sites, Å": 0.06, "shortest and typical distance from an atom of the first element to the nearest of the second, Å": {"Zr–Zr": [2.9, 3.96], "Zr–Al": [2.74, 2.83], "Al–Al": [2.73, 2.83]}}, "the first cell": {"vectors, Å": [[-8.051, -12.033, -0.005], [12.083, -8.026, 0.002], [0.005, 0.003, 17.149]], "atoms, Å": [["Al", 2.04, -16.03, 17.13], ["Al", 0.0, -14.03, 0.0], ["Al", 2.01, -16.05, 4.3], ["Al", 0.03, -14.02, 4.26], ["Al", 0.01, -16.02, 6.39], ["Al", 0.09, -16.04, 10.75], ["Al", 4.05, -18.02, 8.61], ["Al", 2.13, -16.04, 8.64], ["Al", 4.03, -18.13, 12.88], ["Al", 2.0, -16.06, 12.89], ["Al", 2.03, -18.06, 14.99], ["Al", 2.03, -18.06, 2.15], ["Al", 6.04, -16.04, 17.15], ["Al", 4.05, -14.04, 17.14], ["Al", 6.04, -16.04, 4.28], ["Al", 4.04, -14.03, 4.29], ["Al", 4.06, -16.05, 6.45], ["Al", -2.03, -12.04, 0.0], ["Al", -4.04, -10.02, 0.0], ["Al", -2.0, -12.04, 4.26], ["Al", -4.04, -10.03, 4.27], ["Al", -4.05, -12.03, 6.41], ["Al", -4.04, -12.04, 10.68], ["Al", -2.05, -12.05, 8.56], ["Al", -2.09, -11.98, 12.86], ["Al", -2.01, -14.03, 14.97], ["Al", -2.01, -14.04, 2.13], ["Al", 2.04, -12.03, 17.15], ["Al", 0.0, -10.03, 17.15], ["Al", 2.01, -12.02, 4.28], ["Al", 0.0, -10.03, 4.27], ["Al", 0.01, -12.05, 6.43], ["Al", -0.04, -11.99, 10.63], ["Al", 4.06, -14.05, 8.61], ["Al", 2.07, -12.02, 8.55], ["Al", 4.07, -13.95, 12.89], ["Al", 2.07, -11.96, 12.88], ["Al", 2.03, -14.01, 14.98], ["Al", 2.02, -14.03, 2.15], ["Al", 6.05, -12.03, 0.01], ["Al", 4.04, -10.02, 17.14], ["Al", 6.05, -12.02, 4.28], ["Al", 4.04, -10.02, 4.28], ["Al", 4.05, -12.01, 6.42], ["Al", 4.08, -11.96, 10.68], ["Al", -4.02, -6.02, 8.55], ["Al", 6.05, -12.01, 8.55], ["Al", -3.99, -5.99, 12.87], ["Al", 6.11, -12.02, 12.87], ["Al", 6.07, -14.02, 15.01], ["Al", 6.04, -14.04, 2.15], ["Al", -2.01, -4.02, 0.01], ["Al", 8.07, -10.04, 0.01], ["Al", -2.01, -4.01, 4.27], ["Al", 8.06, -10.02, 4.28], ["Al", 8.06, -12.03, 6.39], ["Al", 8.1, -12.02, 10.68], ["Al", -4.03, -10.01, 8.55], ["Al", 6.03, -16.03, 8.61], ["Al", -4.02, -10.03, 12.86], ["Al", 6.15, -16.03, 12.89], ["Al", -6.03, -10.03, 15.01], ["Al", -6.05, -10.02, 2.14], ["Al", -2.02, -8.02, 0.0], ["Al", -4.02, -6.02, 0.01], ["Al", -2.02, -8.03, 4.27], ["Al", 8.05, -14.04, 4.28], ["Al", -4.04, -8.02, 6.41], ["Al", -4.05, -8.01, 10.7], ["Al", -0.02, -10.04, 8.55], ["Al", -2.04, -8.02, 8.55], ["Al", -0.04, -10.08, 12.84], ["Al", -2.03, -8.03, 12.86], ["Al", -2.04, -10.02, 14.99], ["Al", -2.02, -10.03, 2.15], ["Al", 2.02, -8.02, 17.13], ["Al", 0.0, -6.02, 17.15], ["Al", 2.0, -8.03, 4.28], ["Al", 0.0, -6.02, 4.28], ["Al", -0.01, -8.03, 6.4], ["Al", -0.06, -8.04, 10.69], ["Al", 4.04, -9.97, 8.6], ["Al", 2.03, -8.02, 8.6], ["Al", 4.07, -10.08, 12.88], ["Al", 1.91, -8.05, 12.87], ["Al", 2.02, -10.02, 15.0], ["Al", 2.01, -10.03, 2.15], ["Al", 6.04, -8.04, 17.14], ["Al", 4.03, -6.03, 17.12], ["Al", 6.05, -8.0, 4.26], ["Al", 3.98, -6.07, 4.28], ["Al", 4.01, -8.02, 6.44], ["Al", 8.08, -10.02, 8.55], ["Al", 6.03, -8.01, 8.59], ["Al", 8.1, -10.05, 12.88], ["Al", 6.16, -8.05, 12.87], ["Al", 6.08, -10.04, 15.0], ["Al", 6.04, -10.03, 2.15], ["Al", 10.08, -8.03, 0.0], ["Al", 8.07, -6.01, 17.13], ["Al", 10.08, -8.03, 4.28], ["Al", 8.1, -6.05, 4.27], ["Al", 8.08, -8.03, 6.4], ["Al", 8.1, -8.06, 10.69], ["Al", 0.0, -2.03, 8.55], ["Al", 10.11, -8.04, 8.55], ["Al", -0.03, -2.0, 12.87], ["Al", 10.08, -8.06, 12.87], ["Al", 10.08, -10.03, 15.0], ["Al", 10.08, -10.04, 2.15], ["Al", -0.04, -6.03, 8.54], ["Al", -2.02, -4.02, 8.56], ["Al", -0.07, -6.03, 12.88], ["Al", -2.01, -4.0, 12.87], ["Al", -2.01, -6.02, 15.0], ["Al", -2.02, -6.02, 2.15], ["Al", 2.02, -4.02, 17.14], ["Al", -0.01, -2.01, 0.01], ["Al", 2.02, -4.02, 4.3], ["Al", 0.01, -2.01, 4.28], ["Al", -0.01, -4.02, 6.41], ["Al", -0.04, -4.01, 10.69], ["Al", 4.01, -6.02, 8.66], ["Al", 2.02, -4.03, 8.61], ["Al", 4.03, -6.04, 12.93], ["Al", 1.89, -4.01, 12.89], ["Al", 1.99, -6.03, 15.0], ["Al", 2.0, -6.04, 2.13], ["Al", 6.03, -4.0, 17.11], ["Al", -4.03, -14.05, 17.13], ["Al", -4.08, -14.02, 4.28], ["Al", 4.0, -4.04, 6.45], ["Al", 8.1, -5.94, 8.55], ["Al", 5.97, -4.03, 8.63], ["Al", 8.11, -6.05, 12.87], ["Al", -1.93, -16.07, 12.87], ["Al", 6.06, -6.02, 15.0], ["Al", 6.04, -6.03, 2.1], ["Al", -6.05, -12.02, 0.0], ["Al", 4.04, -18.03, 17.14], ["Al", -6.05, -12.03, 4.27], ["Al", 4.04, -18.05, 4.28], ["Al", -8.04, -12.03, 6.41], ["Al", 0.0, 0.0, 10.7], ["Al", -4.04, -14.1, 8.61], ["Al", -6.04, -12.04, 8.55], ["Al", -4.04, -13.98, 12.87], ["Al", -6.04, -12.04, 12.87], ["Al", 1.99, -2.0, 15.0], ["Al", 2.0, -2.0, 2.15], ["Zr", 0.03, -16.05, 1.99], ["Zr", 0.02, -16.05, 15.1], ["Zr", 2.01, -18.16, 10.62], ["Zr", 2.05, -18.06, 6.54], ["Zr", 4.03, -16.04, 2.04], ["Zr", 4.06, -16.04, 15.06], ["Zr", 4.1, -16.05, 10.93], ["Zr", -4.04, -12.02, 2.01], ["Zr", -4.05, -12.04, 15.14], ["Zr", -2.08, -14.03, 10.68], ["Zr", -2.04, -14.05, 6.5], ["Zr", 0.02, -14.08, 8.62], ["Zr", 0.02, -13.93, 12.83], ["Zr", 0.01, -12.02, 2.01], ["Zr", -0.01, -11.99, 15.15], ["Zr", 2.11, -13.95, 10.67], ["Zr", 2.09, -14.03, 6.5], ["Zr", 4.03, -12.04, 2.02], ["Zr", 4.07, -12.01, 15.12], ["Zr", 6.13, -13.94, 10.62], ["Zr", 6.05, -14.02, 6.53], ["Zr", 8.06, -12.04, 2.03], ["Zr", 8.09, -12.03, 15.14], ["Zr", -5.97, -10.1, 10.61], ["Zr", -6.03, -10.03, 6.53], ["Zr", -4.03, -8.02, 2.03], ["Zr", -4.03, -8.01, 15.12], ["Zr", -2.07, -9.98, 10.59], ["Zr", -2.02, -10.03, 6.52], ["Zr", 0.0, -8.03, 2.02], ["Zr", -0.01, -8.04, 15.12], ["Zr", 1.96, -10.03, 10.61], ["Zr", 2.01, -10.02, 6.52], ["Zr", 4.02, -8.04, 2.02], ["Zr", 4.04, -8.02, 15.05], ["Zr", 4.04, -7.99, 10.91], ["Zr", 6.15, -10.06, 10.61], ["Zr", 6.05, -10.01, 6.52], ["Zr", 8.07, -8.04, 2.01], ["Zr", 8.07, -8.04, 15.14], ["Zr", 10.09, -10.03, 10.6], ["Zr", 10.08, -10.03, 6.52], ["Zr", -2.03, -6.02, 10.6], ["Zr", -2.02, -6.02, 6.52], ["Zr", 0.01, -4.02, 2.03], ["Zr", -0.01, -4.01, 15.12], ["Zr", 1.83, -6.04, 10.63], ["Zr", 1.98, -6.03, 6.54], ["Zr", 3.99, -4.02, 2.0], ["Zr", 4.01, -4.02, 15.04], ["Zr", 6.02, -4.03, 4.25], ["Zr", 3.97, -4.09, 10.94], ["Zr", 6.21, -6.04, 10.64], ["Zr", 6.05, -6.05, 6.54], ["Zr", 0.0, 0.0, 2.03], ["Zr", 4.03, -20.05, 15.12], ["Zr", 1.93, -1.97, 10.62], ["Zr", 1.99, -2.01, 6.54]]}, "run_times": ["relaxations with the learned potential PET-MAD, and not DFT, 4 runs (208 atoms): 40 to 41 s each on 4 vCPUs (AMD EPYC).", "PBEsol relaxation, in VASP, 4 runs (208 atoms): 794 to 2,301 s each on 32 vCPUs (AMD EPYC).", "r²SCAN single point with optical matrix elements, in VASP, 6 runs (208 atoms): 1,981 to 3,888 s each on 32 vCPUs (AMD EPYC).", "PBEsol single point with optical matrix elements, in VASP, 6 runs (208 atoms): 833 to 1,321 s each on 32 vCPUs (AMD EPYC).", "LDA single point with optical matrix elements, in VASP, 6 runs (208 atoms): 992 to 2,211 s each on 32 vCPUs (AMD EPYC)."]}